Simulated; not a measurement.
{"formula": "Sc2Ir3Al", "space_group": "Cmmm", "property": "plasma frequency and Fermi velocity", "method": {"name": "r²SCAN", "program": "The DFT code and BoltzTraP2 26.3.1", "known_error": "In our tests on 28 metals, its plasma frequencies missed the measured ones by 13% in the median and were mostly too high, most of all in the magnets Fe and FeSn, at 1.7 and 2.6 times the measured."}, "notes": ["BoltzTraP2 interpolated the bands from 13598 irreducible k-points. The sums over the Fermi surface are at 300 K, without spin–orbit coupling. The plasma frequency is Drude's, unscreened. All electrons are taken to have one mean free path λ, which isn't calculated. Correlations that make electrons heavier are left out."], "values": {"plasma_frequency_eV": 2.05, "rms_fermi_velocity_1e5_m_per_s": 5.51, "resistivity_times_mean_free_path_1e-16_ohm_m2": 70.5, "lowest_plasma_frequency_eV": 1.61, "highest_plasma_frequency_eV": 2.68, "resistivity_times_mean_free_path_along_best_axis_1e-16_ohm_m2": 44.6, "resistivity_times_mean_free_path_along_worst_axis_1e-16_ohm_m2": 102}, "structure": {"cell": {"a": 4.428, "b": 13.272, "c": 3.159}, "sites": [["Sc", "4i", 0, 0.3357, 0], ["Ir", "2c", 0.5, 0, 0.5], ["Ir", "4j", 0, 0.1609, 0.5], ["Al", "2a", 0, 0, 0]], "relaxed_in": "r²SCAN", "starting_structure": "a calculated one from the Alexandria database"}, "ground_state": {"method": "r²SCAN", "program": "dft", "energy_above_hull_meV_per_atom": 29, "magnetic_order": "none"}, "notes_on_the_results": {"notes": ["The plasma frequency is 2.68 eV along c, 1.67 along a and 1.61 along b, with a root mean square of 2.05. On their own k-mesh, these sums have 0.082 states per eV and atom at the Fermi level.", "The resistivity times λ is 44.6 × 10⁻¹⁶ Ω m² along c, 96.4 along a and 102 along b, with a harmonic mean of 70.5."]}, "run_times": {"this_property": ["r²SCAN single point with band energies, 6 runs (6 atoms, 486 k-points): from 15 s (bands at 149 k-points) to 28 s (bands at 320 k-points) on 4 vCPUs (AMD EPYC), summing to 2.2 min.", "r²SCAN single point with band energies, 16 runs (6 atoms, 486 k-points): from 10 s (bands at 360 k-points) to 29 s (bands at 1,605 k-points) on 16 vCPUs (AMD EPYC), summing to 5.3 min.", "BoltzTraP2, band interpolation and Boltzmann transport, 4 runs (6 atoms): from 7 s (5 bands, 360 irreducible k-points) to 30 s (5 bands, 2,356 irreducible k-points) on 4 vCPUs (Intel Xeon), summing to 57 s.", "BoltzTraP2, band interpolation and Boltzmann transport, 2 runs (6 atoms, 6 bands): 2.2 min (6,420 irreducible k-points) and 10 min (13,598 irreducible k-points) on 32 vCPUs.", "Together these used 8.2 vCPU-hours."]}}